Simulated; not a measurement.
{"formula": "Sr2InBi4", "space_group": "P-4m2", "property": "Bader charges", "method": {"name": "r²SCAN+rVV10, with Bader's analysis of the density", "program": "our DFT code", "known_error": "In our tests on over 100 crystals, our DFT code's and VASP's mean charges of an element differed by 0.01 e in the median, and by about 0.3 e at most, in perchlorates, where our DFT code's match a calculation with all the electrons."}, "notes": ["Sites are numbered by element in the order of the structure's list, and are given only where an element's atoms differ by 0.05 e or more.", "A Bader charge is not an oxidation state: in a salt it's usually smaller, and in an alloy it also counts how the atoms share the space.", "Our own script averages the atoms' charges, and gives any maximum of the density on a bond between two like atoms of a non-metal or metalloid to those atoms.", "Electrons between the atoms, as in an electride, count as an atom's unless the density has a maximum there.", "The values leave out spin–orbit coupling."], "caution": "The crystal's structure or ground state is in some doubt; see the notes after the results.", "structure": {"cell": {"a": 4.54, "c": 11.791}, "sites": [["Sr", "2g", 0, 0.5, 0.2605], ["In", "1a", 0, 0, 0], ["Bi", "1c", 0.5, 0.5, 0.5], ["Bi", "1d", 0, 0, 0.5], ["Bi", "2g", 0, 0.5, 0.8423]], "relaxed_in": "r²SCAN+rVV10", "starting_structure": "a calculated one from the Alexandria database"}, "values": {"mean_charges_e": {"Sr": 1.38, "In": 0.23, "Bi": -0.75}, "charges_of_unlike_sites_e": {"Bi1": -0.5, "Bi2": -0.53, "Bi3": -0.98}, "mean_basin_volumes_Å3": {"Sr": 21.2, "In": 28.7, "Bi": 43.0}}, "ground_state": {"method": "r²SCAN+rVV10", "program": "our DFT code", "energy_above_hull_meV_per_atom": 67, "magnetic_order": "none"}, "notes_on_the_results": {"notes": ["The remaining notes are on the crystal's structure and ground state.", "Spin–orbit coupling takes the ground state's density of states at the Fermi level from 0.62 to 0.42 per eV per atom. So large a change may come from a sharp peak, and is then unreliable."]}, "run_times": {"this_property": ["Our DFT code, r²SCAN+rVV10 single point with Bader charges (7 atoms, 384 k-points): 39 s on 4 vCPUs (Intel Xeon)."]}}